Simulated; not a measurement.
{"film": "amorphous SiO₂ with one OH group to six Si", "guest": "Fe", "method": "Plane-wave PAW DFT in our DFT code, at Γ, in fixed periodic cells with one added atom of the guest. Many starts were proposed by a learned potential, and r²SCAN found every structure here, with a cutoff of 330 eV, coarse grids and a held total spin. Energies are single points at those structures, with a free spin and the program's search for lower electronic states, in r²SCAN, r²SCAN+rVV10 and PBEsol at 570 eV, and in HSE06 and DD-PBE0 at 510 eV. (The cutoffs are smooth, and the program's warnings quote their upper ends, 10% higher.) Another method may prefer another site, spin or path than r²SCAN's. DD-PBE0 is PBE0 with 1/ε∞ of exact exchange, here 0.47. A full shell with a wide gap was tested for a magnetic state only in r²SCAN. There is no spin–orbit coupling, and no thermal or zero-point term. A cell's highest filled and lowest empty Kohn–Sham levels are given where they lie at the guest, shifted for its images, which can put them outside the gap.", "cells": "The film is modelled by 5 periodic cells, with no surface, which were chosen from 12 for a low energy and a wide gap. Each was built from chosen groups, with no dangling bond, by Wooten, Winer and Weaire's bond switching on our own rough springs, at a chosen 2.15 g/cm³, so its chemistry is assumed, and a deposited film has more defects. The learned potential PET-MAD-S 1.6 then relaxed each, with or without a brief anneal, and kept whichever of 60 or more local disturbances lowered it, and r²SCAN+rVV10 relaxed it to zero stress. This record uses 3 of them.", "check_against_measurements": "We found no measured energy of solution or charge level to check these against. Ten ions' bonds in silica, two silicate glasses and As₂Se₃ were a mean of 3.7% from those in X-ray absorption, and mostly too long, which missed our mark of 3%. The measured ions have compensating charges nearby, which these lack, and six are in a glass of another composition.", "known_errors": "Cells scatter by a median 0.14 eV, and in 10 trials another seed's first search moved the stablest energy by a mean of 0.15 eV (each about 6% of a typical one), and at worst by 0.65 eV. In cells four times as large, 9 energies at charge +1 moved by a mean of 0.02 eV (about 1%), 16 at +2 by 0.10 eV (2%), and 10 at higher charges by 0.25 eV (5%), and at worst by 0.53 eV. About a tenth of charged sites have a potential that is centred away from the guest, and can be further off. VASP's r²SCAN, at the same structures, differed from 21 energies of solution by a mean of 0.04 eV (1.5%). A search twice as hard found a site over 0.1 eV lower for 16 of 81 charges, and ended that much higher for 3. Real films have rarer and deeper sites, and other defects, than a few small cells do, and their density may differ.", "film_alone": {"atoms_in_a_cell": {"Si": 36, "O": 75, "H": 6}, "density_g_per_cm3": 2.2, "r²SCAN_permittivity_at_Γ_as_a_median_of_three_cells": {"static": 3.94, "optical": 2.13}, "gap_at_Γ_eV": {"r²SCAN": 6.36, "r²SCAN+rVV10": 6.23, "PBEsol": 5.64, "HSE06": 7.5, "DD-PBE0": 10.59}}, "definitions": "An energy of solution is that of moving one atom from its own crystal (ferromagnetic bcc Fe, relaxed in each semilocal method on a dense mesh), or from the vacuum, to the lowest site found in a cell. Any electrons go to or from the middle of that method's gap. A real contact sets another Fermi level, and each eV higher adds the charge × 1 eV, so a negative energy needn't mean that the metal dissolves. A charge is the whole cell's, and needn't be the guest's oxidation state. Its images are corrected by Kumagai and Oba's scheme. Charges from −1 to +3 were tried. A learned potential relaxed over 100 starts in a cell, in its voids and its bonds, and at each charge r²SCAN relaxed the lowest few and some others. In cell 1 r²SCAN also started from low sites found there for Co. The guest replaces no atom, so a slow reaction with the film could end lower. A charge has values only if r²SCAN leaves no loose electron, hole or spin in the film in at least half of the cells, though the film's own bonds may take up or give a pair of electrons. A level under 0 or over the gap lies in a band. Two of the film's atoms count as bonded up to 0.33 Å over their covalent radii's sum, unless both are Si, Ge, B or P and they share two or more N, O or C neighbours. A bond is listed as broken or made only if their distance also changes by over 0.5 Å, and a metal's contacts with metals, Si or Ge aren't listed.", "stablest_charge_at_mid-gap": {"r²SCAN": "0", "r²SCAN+rVV10": "0", "PBEsol": "0", "HSE06": "0", "DD-PBE0": "+2"}, "its_mean_energy_of_solution_eV": {"from_its_crystal": {"r²SCAN": 1.4, "r²SCAN+rVV10": 1.38, "PBEsol": 2.52}, "from_the_free_atom": {"r²SCAN": -3.23, "r²SCAN+rVV10": -3.5, "PBEsol": -3.13, "HSE06": -2.5, "DD-PBE0": -3.14}}, "references'_moments_μB": {"the_free_atom": 4.0, "an_atom_of_its_crystal": {"r²SCAN": 2.6, "r²SCAN+rVV10": 2.6, "PBEsol": 2.1}}, "mean_charge_levels_over_the_valence_edge_eV": {"r²SCAN": {"+3/+2": -1.03, "+2/0": 2.52, "0/−1": 5.48}, "r²SCAN+rVV10": {"+3/+2": -1.01, "+2/0": 2.52, "0/−1": 5.46}, "PBEsol": {"+3/+2": -0.98, "+2/0": 2.27, "0/−1": 4.87}, "HSE06": {"+3/+2": -0.65, "+2/0": 3.61, "0/−1": 6.78}, "DD-PBE0": {"+3/+2": 0.94, "+2/0": 5.67, "0/−1": 9.2}}, "methods_agree_on": {"the_stablest_charge": false, "the_sign_from_its_crystal": true, "the_sign_from_the_free_atom": true}, "by_charge": {"−1": {"mean_from_its_crystal_eV": {"r²SCAN": 3.7, "r²SCAN+rVV10": 3.73, "PBEsol": 4.58}, "mean_from_the_free_atom_eV": {"r²SCAN": -0.92, "r²SCAN+rVV10": -1.15, "PBEsol": -1.08, "HSE06": 0.53, "DD-PBE0": 1.5}, "r²SCAN_lowest_sites": {"cell 1": {"from_its_crystal_eV": 3.82, "charge_correction_in_that_eV": 0.4, "film's_bonds_changed": {"broken": {"O–H": 2}}, "neighbours_Å": "H 1.53, H 1.53, O 1.89, O 1.92", "guest's_Bader_charge_e": 1.17, "cell's_moment_μB": 3.0, "guest's_Hirshfeld_moment_μB": 2.89, "highest_filled_level": {"over_the_film's_valence_edge_eV": 5.06, "share_on_the_guest": 0.85}, "lowest_empty_level": {"over_the_film's_valence_edge_eV": 6.83, "share_on_the_guest": 0.81}, "atoms_within_3.6_Å_of_the_guest_xyz": "H 0.78 -0.12 -1.31; H 0.23 1.29 -0.79; O -0.16 -1.82 0.49; O -1.60 0.53 0.93; O 2.61 0.44 0.53; O 0.76 1.80 2.13; H 2.74 0.94 -0.28; Si -2.93 -0.08 0.36; Si -1.53 -2.38 1.04; O 0.13 -0.55 3.19; O -2.87 -1.73 0.37; O -3.31 0.34 -1.16"}, "cell 2": {"from_its_crystal_eV": 3.77, "charge_correction_in_that_eV": 0.37, "film's_bonds_changed": {"broken": {"O–H": 2}}, "neighbours_Å": "H 1.52, H 1.54, O 1.89, O 1.94", "guest's_Bader_charge_e": 1.19, "cell's_moment_μB": 3.0, "guest's_Hirshfeld_moment_μB": 2.91, "highest_filled_level": {"over_the_film's_valence_edge_eV": 5.4, "share_on_the_guest": 0.85}, "lowest_empty_level": {"over_the_film's_valence_edge_eV": 7.19, "share_on_the_guest": 0.81}, "atoms_within_3.6_Å_of_the_guest_xyz": "H -0.50 0.42 1.37; H 0.93 0.90 0.84; O 1.17 -0.46 -1.42; O -1.58 -1.00 -0.52; O -1.64 2.12 -0.34; O 0.47 -2.64 1.17; Si -1.98 -0.85 -2.03; O -1.68 0.66 -2.60; Si 2.14 -0.39 -2.63; O 0.19 -0.95 3.32; Si -2.23 1.98 -1.85"}, "cell 3": {"from_its_crystal_eV": 3.52, "charge_correction_in_that_eV": 0.39, "film's_bonds_changed": {"broken": {"O–H": 2}}, "neighbours_Å": "H 1.53, H 1.54, O 1.84, O 1.88", "guest's_Bader_charge_e": 1.23, "cell's_moment_μB": 3.0, "guest's_Hirshfeld_moment_μB": 2.88, "highest_filled_level": {"over_the_film's_valence_edge_eV": 4.71, "share_on_the_guest": 0.87}, "lowest_empty_level": {"over_the_film's_valence_edge_eV": 6.69, "share_on_the_guest": 0.77}, "atoms_within_3.6_Å_of_the_guest_xyz": "H -0.98 0.20 -1.16; H -0.36 -1.34 -0.66; O 1.29 -0.70 1.11; O 0.28 1.84 0.30; Si 1.63 2.54 -0.12; H -2.51 0.41 -1.70; O -2.79 -1.28 0.56; O -1.13 0.69 2.89; O 2.54 1.61 -1.15; Si 2.74 -1.18 1.39; O 0.93 0.69 -3.09; O -2.94 1.32 1.09; Si -3.55 0.12 0.18; O 1.10 -1.94 -2.81"}}}, "0": {"mean_from_its_crystal_eV": {"r²SCAN": 1.4, "r²SCAN+rVV10": 1.38, "PBEsol": 2.52}, "mean_from_the_free_atom_eV": {"r²SCAN": -3.23, "r²SCAN+rVV10": -3.5, "PBEsol": -3.13, "HSE06": -2.5, "DD-PBE0": -2.4}, "r²SCAN_lowest_sites": {"cell 1": {"from_its_crystal_eV": 1.52, "film's_bonds_changed": {"broken": {"O–H": 2}, "made": {"H–H": 1}}, "neighbours_Å": "H 1.85, O 1.88, O 1.90, O 2.23, O 2.46", "guest's_Bader_charge_e": 1.43, "cell's_moment_μB": 4.0, "guest's_Hirshfeld_moment_μB": 3.56, "highest_filled_level": {"over_the_film's_valence_edge_eV": 3.3, "share_on_the_guest": 0.77}, "lowest_empty_level": {"over_the_film's_valence_edge_eV": 4.99, "share_on_the_guest": 0.82}, "atoms_within_3.6_Å_of_the_guest_xyz": "H -0.28 0.11 -1.83; O -0.21 -1.86 0.14; O -1.74 0.62 0.43; H 0.36 0.55 -1.79; O 2.21 0.22 -0.11; O 0.62 1.77 1.60; O -0.06 -0.50 2.66; H 2.57 1.05 -0.47; Si -1.64 -2.40 0.60; Si -3.04 -0.07 -0.15; Si 0.56 0.94 3.01; O -2.89 -1.71 -0.16; Si 3.39 -0.85 0.40; Si 0.24 3.31 1.23"}, "cell 2": {"from_its_crystal_eV": 1.39, "film's_bonds_changed": {"broken": {"O–H": 2}, "made": {"H–H": 1}}, "neighbours_Å": "H 1.80, H 1.82, O 1.82, O 1.86, O 2.29", "guest's_Bader_charge_e": 1.4, "cell's_moment_μB": 4.0, "guest's_Hirshfeld_moment_μB": 3.53, "highest_filled_level": {"over_the_film's_valence_edge_eV": 3.02, "share_on_the_guest": 0.79}, "lowest_empty_level": {"over_the_film's_valence_edge_eV": 5.17, "share_on_the_guest": 0.82}, "atoms_within_3.6_Å_of_the_guest_xyz": "H 0.32 1.48 0.97; H 0.60 0.92 1.45; O 1.30 0.11 -1.28; O -1.73 -0.55 -0.40; O 0.47 -1.91 1.18; Si -2.06 -0.38 -1.95; O -1.67 2.61 -0.22; O -1.67 1.14 -2.43; Si 1.04 -3.03 0.09; O 0.13 -3.00 -1.22; O 0.07 -0.34 3.31; Si 2.15 0.11 -2.60; Si 0.21 -1.89 2.81; O -1.22 -1.42 -2.87"}, "cell 3": {"from_its_crystal_eV": 1.29, "film's_bonds_changed": {"broken": {"Si–O": 1, "O–H": 2}, "made": {"Si–O": 1, "H–H": 1}}, "neighbours_Å": "O 1.83, O 1.88, O 2.20, O 2.33", "guest's_Bader_charge_e": 1.41, "cell's_moment_μB": 4.0, "guest's_Hirshfeld_moment_μB": 3.59, "highest_filled_level": {"over_the_film's_valence_edge_eV": 3.52, "share_on_the_guest": 0.89}, "lowest_empty_level": {"over_the_film's_valence_edge_eV": 5.3, "share_on_the_guest": 0.82}, "atoms_within_3.6_Å_of_the_guest_xyz": "O 0.88 0.48 -1.53; O 0.04 -1.88 0.00; O 1.01 0.19 1.95; O -1.25 1.95 0.26; H 0.79 0.84 2.63; Si 1.49 -2.51 -0.10; O 2.52 -1.68 0.91; Si 2.00 -1.11 2.32; Si -2.30 2.18 -1.03; Si -0.48 3.13 1.15; O 0.97 3.19 0.49; Si 1.49 0.47 -2.99; O -1.71 1.70 -2.44; H -1.55 -1.29 -2.82"}}}, "+1": {"mean_from_its_crystal_eV": {"r²SCAN": 2.21, "r²SCAN+rVV10": 2.13, "PBEsol": 3.24}, "mean_from_the_free_atom_eV": {"r²SCAN": -2.42, "r²SCAN+rVV10": -2.76, "PBEsol": -2.42, "HSE06": -1.86, "DD-PBE0": -1.98}, "r²SCAN_lowest_sites": {"cell 1": {"from_its_crystal_eV": 2.1, "charge_correction_in_that_eV": 0.43, "film's_bonds_changed": {"broken": {"O–H": 2}, "made": {"H–H": 1}}, "neighbours_Å": "O 1.81, O 1.82, O 2.13, O 2.18, O 2.24", "guest's_Bader_charge_e": 1.83, "cell's_moment_μB": 5.0, "guest's_Hirshfeld_moment_μB": 4.06, "highest_filled_level": {"over_the_film's_valence_edge_eV": -0.25, "share_on_the_guest": 0.32}, "lowest_empty_level": {"over_the_film's_valence_edge_eV": 1.73, "share_on_the_guest": 0.81}, "atoms_within_3.6_Å_of_the_guest_xyz": "O -0.27 -1.78 -0.20; O -1.72 0.59 -0.12; O 2.06 0.21 -0.51; O -0.12 -0.40 2.14; O 0.59 1.78 1.22; H -0.25 0.38 -2.35; H 0.15 -0.26 -2.38; H 2.36 1.02 -0.96; Si 0.56 1.01 2.67; Si -1.72 -2.41 0.20; Si -3.10 -0.09 -0.65; Si -1.52 -1.00 2.80; O -2.07 -2.08 1.77; Si 3.34 -0.80 -0.03; O -2.92 -1.71 -0.62; Si 0.24 3.34 0.80; O 3.02 -1.10 1.52"}, "cell 2": {"from_its_crystal_eV": 2.4, "charge_correction_in_that_eV": 0.42, "film's_bonds_changed": "none", "neighbours_Å": "O 1.97, O 2.14, O 2.20", "guest's_Bader_charge_e": 0.84, "cell's_moment_μB": 3.0, "guest's_Hirshfeld_moment_μB": 2.94, "highest_filled_level": {"over_the_film's_valence_edge_eV": 3.27, "share_on_the_guest": 0.88}, "atoms_within_3.6_Å_of_the_guest_xyz": "O 1.37 -0.02 -1.42; O -1.92 0.43 0.84; O -0.14 -0.67 2.09; H 2.27 -0.21 -1.09; Si -1.65 -0.10 2.38; O -0.39 0.08 -3.27; Si 1.19 0.29 -3.07; Si -3.36 0.45 0.01; Si 0.95 -1.33 3.16; O -0.48 3.54 0.29"}, "cell 3": {"from_its_crystal_eV": 2.13, "charge_correction_in_that_eV": 0.45, "film's_bonds_changed": {"broken": {"Si–O": 1, "O–H": 2}, "made": {"Si–O": 1, "H–H": 1}}, "neighbours_Å": "O 1.77, O 1.82, O 2.07, O 2.17", "guest's_Bader_charge_e": 1.83, "cell's_moment_μB": 5.0, "guest's_Hirshfeld_moment_μB": 4.08, "highest_filled_level": {"over_the_film's_valence_edge_eV": -0.51, "share_on_the_guest": 0.29}, "lowest_empty_level": {"over_the_film's_valence_edge_eV": 1.34, "share_on_the_guest": 0.85}, "atoms_within_3.6_Å_of_the_guest_xyz": "O 0.91 0.34 -1.48; O 0.00 -1.82 0.00; O 1.00 0.13 1.81; O -1.32 1.71 0.23; H 0.81 0.85 2.43; Si 1.43 -2.61 -0.12; O 0.85 2.98 0.40; O 2.45 -1.78 0.88; Si -0.57 2.96 1.12; Si 1.92 -1.22 2.29; Si -2.42 2.01 -1.05; O -1.77 1.49 -2.43; Si 1.49 0.34 -3.00"}}}, "+2": {"mean_from_its_crystal_eV": {"r²SCAN": 2.72, "r²SCAN+rVV10": 2.58, "PBEsol": 3.63}, "mean_from_the_free_atom_eV": {"r²SCAN": -1.91, "r²SCAN+rVV10": -2.3, "PBEsol": -2.03, "HSE06": -2.22, "DD-PBE0": -3.14}, "r²SCAN_lowest_sites": {"cell 1": {"from_its_crystal_eV": 2.56, "charge_correction_in_that_eV": 1.67, "film's_bonds_changed": "none", "neighbours_Å": "O 2.01, O 2.08, O 2.09, O 2.14, O 2.25", "guest's_Bader_charge_e": 1.52, "cell's_moment_μB": 4.0, "guest's_Hirshfeld_moment_μB": 3.66, "highest_filled_level": {"over_the_film's_valence_edge_eV": 0.46, "share_on_the_guest": 0.92}, "lowest_empty_level": {"over_the_film's_valence_edge_eV": 1.86, "share_on_the_guest": 0.89}, "atoms_within_3.6_Å_of_the_guest_xyz": "O 1.84 -0.33 0.75; O -1.08 1.28 1.24; O 0.97 -0.12 -1.85; O -0.73 -2.01 0.03; O -1.68 1.00 -1.10; H -1.15 -2.18 -0.83; H 1.75 0.40 -2.08; O 1.52 2.24 0.66; Si -2.45 1.33 0.32; H -1.09 1.56 2.19; Si 2.38 1.10 1.43; O -1.22 -1.11 -2.63; Si 0.36 -1.17 -3.01; O -3.19 -0.04 0.68; Si 2.84 -1.62 0.35; Si -2.09 0.27 -2.53; O 2.15 -2.66 -0.63; Si -0.57 -3.38 1.01"}, "cell 2": {"from_its_crystal_eV": 2.75, "charge_correction_in_that_eV": 1.67, "film's_bonds_changed": "none", "neighbours_Å": "O 2.11, O 2.13, O 2.13, O 2.15, O 2.25", "guest's_Bader_charge_e": 1.52, "cell's_moment_μB": 4.0, "guest's_Hirshfeld_moment_μB": 3.69, "highest_filled_level": {"over_the_film's_valence_edge_eV": 0.21, "share_on_the_guest": 0.92}, "lowest_empty_level": {"over_the_film's_valence_edge_eV": 1.71, "share_on_the_guest": 0.9}, "atoms_within_3.6_Å_of_the_guest_xyz": "O 0.29 1.78 1.11; O 0.31 1.34 -1.62; O 1.67 -1.20 -0.52; O -2.06 -0.37 -0.49; O -1.09 -1.09 1.64; H 2.43 -1.30 0.07; H -0.38 1.52 -2.27; O 0.36 -1.37 -2.56; Si -2.55 -1.20 0.86; O 2.46 1.68 -0.38; Si 1.94 1.59 -1.90; Si 1.91 -1.22 -2.20; Si 1.82 2.51 0.86; Si -1.12 2.66 1.42; O -2.17 1.63 2.07; Si -2.82 0.10 -1.92; O -1.63 3.14 -0.02"}, "cell 3": {"from_its_crystal_eV": 2.84, "charge_correction_in_that_eV": 1.72, "film's_bonds_changed": "none", "neighbours_Å": "O 2.03, O 2.06, O 2.06, O 2.08", "guest's_Bader_charge_e": 1.5, "cell's_moment_μB": 4.0, "guest's_Hirshfeld_moment_μB": 3.68, "highest_filled_level": {"over_the_film's_valence_edge_eV": -0.09, "share_on_the_guest": 0.92}, "lowest_empty_level": {"over_the_film's_valence_edge_eV": 1.4, "share_on_the_guest": 0.9}, "atoms_within_3.6_Å_of_the_guest_xyz": "O -0.33 1.77 -0.94; O 1.75 0.02 1.10; O -1.19 -1.13 1.26; O 0.78 -1.47 -1.25; H 0.14 -2.13 -1.56; H 1.87 0.74 1.73; O 0.58 2.57 1.39; Si 0.52 3.03 -0.15; Si -0.84 -0.96 2.94; Si -1.61 -2.73 0.80; Si 2.34 -1.37 -1.90; Si 2.95 -1.17 0.98; Si -1.31 1.99 -2.34; O -0.52 0.56 3.27; O -1.75 -2.88 -0.80; O -2.58 1.03 -2.09; O 3.28 -1.21 -0.60; O 2.25 -0.04 -2.80"}}}, "+3": {"mean_from_its_crystal_eV": {"r²SCAN": 6.93, "r²SCAN+rVV10": 6.7, "PBEsol": 7.43}, "mean_from_the_free_atom_eV": {"r²SCAN": 2.3, "r²SCAN+rVV10": 1.82, "PBEsol": 1.78, "HSE06": 2.18, "DD-PBE0": 1.21}, "r²SCAN_lowest_sites": {"cell 1": {"from_its_crystal_eV": 6.66, "charge_correction_in_that_eV": 3.74, "film's_bonds_changed": "none", "neighbours_Å": "O 1.92, O 2.00, O 2.01, O 2.04, O 2.06", "guest's_Bader_charge_e": 1.94, "cell's_moment_μB": 5.0, "guest's_Hirshfeld_moment_μB": 4.17, "lowest_empty_level": {"over_the_film's_valence_edge_eV": -1.97, "share_on_the_guest": 0.87}, "atoms_within_3.6_Å_of_the_guest_xyz": "O 1.74 -0.17 0.80; O -0.70 -1.87 0.10; O 0.96 -0.09 -1.77; O -0.99 1.16 1.36; O -1.57 0.94 -0.94; H -1.14 -2.07 -0.75; H 1.79 0.39 -1.95; Si -2.39 1.38 0.47; H -0.92 1.51 2.29; O 1.53 2.40 0.73; O -1.19 -1.06 -2.54; Si 2.37 1.27 1.51; Si 2.80 -1.48 0.39; Si -2.05 0.33 -2.45; Si 0.38 -1.15 -2.98; O 2.11 -2.54 -0.57; O -3.25 0.10 0.80; Si -0.51 -3.30 1.10"}, "cell 2": {"from_its_crystal_eV": 6.98, "charge_correction_in_that_eV": 3.71, "film's_bonds_changed": "none", "neighbours_Å": "O 1.99, O 2.02, O 2.03, O 2.05, O 2.08", "guest's_Bader_charge_e": 1.92, "cell's_moment_μB": 5.0, "guest's_Hirshfeld_moment_μB": 4.17, "lowest_empty_level": {"over_the_film's_valence_edge_eV": -1.97, "share_on_the_guest": 0.87}, "atoms_within_3.6_Å_of_the_guest_xyz": "O 0.34 1.67 1.02; O 0.29 1.14 -1.65; O 1.57 -1.15 -0.56; O -1.93 -0.37 -0.61; O -0.98 -1.10 1.47; H -0.48 1.49 -2.13; H 2.30 -1.33 0.07; Si -2.49 -1.25 0.72; O 2.47 1.63 -0.47; O 0.42 -1.51 -2.70; Si -1.09 2.64 1.31; Si 1.93 1.52 -1.98; Si 1.88 2.48 0.77; Si 1.92 -1.28 -2.28; O -2.11 1.58 1.94; O -1.53 3.06 -0.17; Si -2.74 0.06 -2.08; Si -0.67 -1.75 3.04"}, "cell 3": {"from_its_crystal_eV": 7.14, "charge_correction_in_that_eV": 3.64, "film's_bonds_changed": {"broken": {"Si–O": 1}, "made": {"Si–O": 1}}, "neighbours_Å": "O 1.74, O 2.02, O 2.03, O 2.30, O 2.34", "guest's_Bader_charge_e": 1.85, "cell's_moment_μB": 5.0, "guest's_Hirshfeld_moment_μB": 4.09, "lowest_empty_level": {"over_the_film's_valence_edge_eV": -1.39, "share_on_the_guest": 0.9}, "atoms_within_3.6_Å_of_the_guest_xyz": "O 0.78 -0.31 -1.53; O 0.82 -0.36 1.80; O -1.62 1.21 0.15; O 0.58 2.20 0.35; O -0.28 -2.32 -0.07; H 0.67 0.31 2.49; Si -0.89 2.47 1.06; H -1.14 -2.71 -0.30; O 2.16 -2.25 0.74; Si 1.19 -3.06 -0.25; Si -2.73 1.45 -1.17; O -1.99 0.91 -2.49; Si 1.73 -1.76 2.23; Si 1.29 -0.22 -3.11; O -0.73 2.08 2.60; Si 2.09 2.89 0.31"}}}}, "doubts": ["Some of these results are doubtful; see the notes after them."], "notes_on_the_results": {"doubts": ["At charge +1, the cells' sites rank quite differently in HSE06 than in r²SCAN, so the mean there is probably too high, and its levels unsure.", "At charge +3 in cell 3, the film ends 0.06 eV lower in r²SCAN once the guest is taken out again, and that gain isn't counted."]}, "run_times": ["the guest's starting places, by geometry alone, 3 runs: 10 s each on 4 vCPUs (AMD EPYC 9755).", "relaxations with a learned potential, and not DFT, 30 runs (118 atoms): 5 to 38 s each on one shared H100.", "relaxations at each charge, in r²SCAN at the searches' cutoff, in our DFT code, 3 runs (118 atoms): 343 to 435 s each on one H100.", "relaxations at each charge, in r²SCAN at the searches' cutoff, in our DFT code, 7 runs (118 atoms): 172 to 2,571 s each on 4 vCPUs (AMD EPYC 9755).", "relaxations of the film with the guest taken out, in r²SCAN at the searches' cutoff, in our DFT code, 6 runs (117 atoms): 273 to 671 s each on 4 vCPUs (AMD EPYC 9755).", "single points in r²SCAN, with the search for lower states, in our DFT code, 6 runs (117 atoms): 54 to 362 s each on 8 vCPUs (AMD EPYC 9755).", "single points in r²SCAN, then r²SCAN+rVV10, then PBEsol, with the search for lower states, in our DFT code, 18 runs (117 to 118 atoms): 43 to 648 s each on 8 vCPUs (AMD EPYC, AMD EPYC 9755, Intel Xeon).", "single points in HSE06, then DD-PBE0, with the search for lower states, in our DFT code, 3 runs (117 atoms): 13 to 15 s each on one H200.", "single points in HSE06, then DD-PBE0, with the search for lower states, in our DFT code, 15 runs (118 atoms): 30 to 57 s each on one H100.", "the free atom in r²SCAN, in our DFT code (1 atoms): 56 s on 8 vCPUs (AMD EPYC).", "the free atom in r²SCAN+rVV10, in our DFT code (1 atoms): 90 s on 8 vCPUs (AMD EPYC).", "the free atom in PBEsol, in our DFT code (1 atoms): 75 s on 8 vCPUs (AMD EPYC).", "the free atom in HSE06, in our DFT code (1 atoms): 60 s on 8 vCPUs (AMD EPYC).", "the free atom in DD-PBE0, in our DFT code (1 atoms): 155 s on 8 vCPUs (AMD EPYC).", "the guest's own crystal, relaxed in r²SCAN, in our DFT code (1 atoms): 8 s on 8 vCPUs (AMD EPYC).", "the guest's own crystal, relaxed in r²SCAN+rVV10, in our DFT code (1 atoms): 10 s on 8 vCPUs (AMD EPYC).", "the guest's own crystal, relaxed in PBEsol, in our DFT code (1 atoms): 7 s on 8 vCPUs (AMD EPYC)."]}